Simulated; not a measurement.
{"formula": "Tm", "space_group": "R-3m", "property": "magnetic ground state among collinear orders", "method": {"name": "r²SCAN", "program": "our DFT code", "known_error": "On metals with no moment on V to Ni or in an f shell in our tests, it told rightly whether a magnet has a net moment or is an antiferromagnet in 4 of 7, gave moments to 7 of 18 that have no magnetic order, and made weak magnets' moments several times too large. Its competing phases and elements may have used one too. Put on one zero, their energies agreed within 0.13 meV per atom in nine of ten, but about one magnetic run in fifty ended in another state."}, "notes": ["The moments are spins alone, and a site's is that within a sphere whose radius is about 0.4 of its atom's shortest bond.", "A label such as Tm2 counts that element's sites, in the structure's order.", "A real form can lie above another if it is made at high pressure or temperature. DFT can also misrank two forms, as r²SCAN puts rutile above anatase, and hcp Co above bcc.", "Tm is calculated as trivalent, with its 4f electrons held in the core, so their moment and levels are left out. Its PAW file is pslibrary's, regenerated with an added f projector that was set by agreement with VASP.", "r²SCAN can give a metal moments that are too large, or that the real one lacks, and can choose the wrong order."], "caution": "Some of these results are doubtful; see the notes after them.", "values": {"magnetic_order_without_4f_moments": "antiferromagnetic", "kind_of_order_is_decided_in_this_method": true, "net_moment_without_4f_moments_μB_per_formula_unit": 0.0, "site_moments_without_4f_moments_μB": {"Tm2": [0.26, -0.26]}, "list_of_orders": [{"order": "the ground state's order (spins opposed in all of the Tm2–Tm2 pairs at 3.47 Å)", "energy_meV_per_magnetic_atom": -31}, {"order": "parallel spins (0.3 μB on Tm)", "energy_meV_per_magnetic_atom": 0}, {"order": "spins opposed in all of the Tm2–Tm2 pairs at 3.47 Å and all of the Tm1–Tm2 pairs at 5.68 Å", "energy_meV_per_magnetic_atom": 5.2}]}, "structure": {"cell": {"a": 3.521, "c": 25.39}, "sites": [["Tm", "3a", 0, 0, 0], ["Tm", "6c", 0, 0, 0.2222]], "relaxed_in": "r²SCAN", "starting_structure": "a calculated one from the Materials Project"}, "ground_state": {"method": "r²SCAN", "program": "our DFT code", "energy_above_hull_meV_per_atom": 6}, "notes_on_the_results": {"notes": ["By their coarse meshes of k-points, the list's energies can be several meV off.", "Its only moments lie outside the 4f shells of Tm. The real crystal's order would be set by the 4f moments, which are left out.", "The crystal lies 6 meV per atom above another structure of this formula, a measured one (COD 1540058) in space group P6_3/mmc.", "Spins are opposed in all of the Tm2–Tm2 pairs at 3.48 Å and in none at 3.52 Å. The spins form alternating (001) layers, 2.8 to 5.6 Å apart.", "This is the lowest state found from seven collinear starts. The list's distances and energies, per magnetic atom, are from rougher runs with fewer k-points, on the structure relaxed from parallel spins. With the two compared states relaxed and with the full k-points, this state lies 32 meV per magnetic atom below parallel spins. The list leaves out the state without moments, which lies at +19.6. The atoms that count as magnetic here are 2/3 of the Tm."]}}